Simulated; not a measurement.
{"formula": "Na2IrO3", "space_group": "C2/m", "property": "relaxed structure and ground state", "method": {"name": "BEEF-vdW", "program": "VASP 6.6.1", "in_general": "The crystal is relaxed with density functional theory in VASP, a plane-wave PAW code, using BEEF-vdW, a nonlocal van der Waals functional that was trained on molecules, solids and surfaces, with spin. DFT starts from a learned potential's guess (PET-MAD or PET-OMat) where that lies near the starting structure, and from the starting structure too where the guess goes far. A few collinear magnetic orders are tried wherever a moment survives, and the relaxation keeps the starting symmetry unless such an order lowers it. All this is at 0 K, for perfectly ordered crystals, without zero-point energy, spin–orbit coupling or a Hubbard U. VASP gives the energies, forces and stresses, and our own optimiser moves the atoms and the cell, with the stress corrected for the finite cutoff.", "caveats": ["The ground state's runs didn't search the filling of the open d or f shell, so a state of lower energy, perhaps with a gap, may have been missed."]}, "caution": "Some of these results are doubtful; see the notes after them.", "values": {"volume_Å3_per_atom": 11.83, "density_g_per_cm3": 6.7, "formation_energy_eV_per_atom": -1.227, "band_gap_eV": 0.0, "magnetic_order": "ferromagnetic", "net_spin_moment_μB_per_formula_unit": 1.0, "largest_atomic_spin_moment_μB": 0.47}, "structure": {"cell": {"a": 5.55, "b": 9.596, "c": 5.656, "beta": 109.52}, "sites": [["Na", "2a", 0, 0, 0], ["Na", "2d", 0, 0.5, 0.5], ["Na", "4g", 0, 0.3398, 0], ["Ir", "4h", 0, 0.167, 0.5], ["O", "4i", 0.2022, 0, 0.7072], ["O", "8j", 0.2456, 0.185, 0.2954]], "relaxed_in": "BEEF-vdW", "starting_structure": "a calculated one from the Materials Project", "before_relaxation": {"space_group": "C2/m", "cell": {"a": 5.477, "b": 9.47, "c": 5.533, "beta": 109.67}, "sites": [["Na", "2a", 0, 0, 0], ["Na", "2d", 0, 0.5, 0.5], ["Na", "4g", 0, 0.3405, 0], ["Ir", "4h", 0, 0.1669, 0.5], ["O", "4i", 0.204, 0, 0.709], ["O", "8j", 0.2453, 0.1843, 0.2928]]}}, "notes_on_the_results": {"notes": ["Relaxed Na₂IrO₃: space group C2/m, 12 atoms in the primitive cell, 11.83 Å³ per atom, 6.70 g/cm³", "Neighbours: Na1 has 6 O (2 at 2.29 and 4 at 2.51 Å) [NaO₆ octahedron, angles 79 to 101°]. Na2 has 6 O at 2.32 Å [NaO₆ octahedron, angles 80 to 100°]. Na3 has 6 O (2 at 2.31, 2 at 2.45 and 2 at 2.53 Å) [NaO₆ octahedron, angles 78 to 102°]. Ir has 6 O (2 at 2.06, 2 at 2.07 and 2 at 2.08 Å) [IrO₆ octahedron, angles 79 to 95°]. O1 has 2 Ir at 2.08 Å (101° apart) and 4 Na (1 at 2.29, 1 at 2.32 and 2 at 2.45 Å). O2 has 2 Ir at 2.06 and 2.07 Å (101° apart) and 4 Na at 2.31 to 2.53 Å. The shortest Na–Na distance is 3.08 Å, Na–Ir 3.20 Å and Ir–Ir 3.20 Å.", "Formation energy: −1.227 eV per atom, from bcc Na (space group Im-3m), fcc Ir (space group Fm-3m) and O₂ molecules.", "Magnetism: undecided, since the lowest states are too close to rank with confidence. One has opposed spins and no net moment, and the results here are for another, which is ferromagnetic, with a net moment of 1.00 μB per formula unit (μ₀M = 0.164 T). The moments within atomic spheres, whose radii are about 0.4 of each atom's shortest bond and so grow with it, are Ir 0.47, O1 0.10, O2 0.11 μB.", "No state is clearly lower than this one, of those found from 14 collinear starts. On the structure relaxed from parallel spins, rougher runs with fewer k-points give the states these energies in meV per Ir, by the share of Ir–Ir pairs that are opposed: none at 3.20 Å and all at 5.63 Å, −0.8; parallel, 0; 1/3 at 3.20 Å and all at 5.63 Å, +29; 1/3 at 3.20 Å and 3/4 at 5.63 Å, +30. With the full k-points, and relaxed only where that promised a gain, the best other state lies 0.3 meV per Ir lower. That is within these runs' error, and here parallel spins are shown. The list leaves out further states, from +31 up.", "Band gap (BEEF-vdW): none, or under 0.05 eV, as the valence and conduction bands touch or nearly do. The density of states at the Fermi level, averaged over about 0.1 eV, is 0.38 per eV per atom. Its spin polarisation is 100%, in favour of the minority spin. It is a half-metal: the majority spin has a gap of 1.82 eV, with the Fermi level 0.17 eV above the gap's lower edge."]}, "run_times": {"this_calculation": ["VASP, BEEF-vdW single point, 8 runs (12 atoms): from 44 s (96 k-points, light settings) to 7.8 min (7×7×7 k-mesh, spin-polarised) on 16 vCPUs, summing to 21 min.", "VASP, BEEF-vdW single point, 12 runs (spin-polarised): from 88 s (24 atoms, 48 k-points, light settings) to 12 min (48 atoms, 24 k-points, light settings) on 32 vCPUs, summing to 50 min.", "The learned potential PET-OMat, finite-difference Hessian to precondition DFT's relaxation (12 atoms): 10 s on 4 vCPUs (AMD EPYC).", "VASP, BEEF-vdW relaxation (12 atoms, 160 k-points, spin-polarised, 3 steps): 8.5 min on 16 vCPUs (AMD EPYC).", "VASP, BEEF-vdW single point with band energies (12 atoms, 336 k-points, bands at 245 k-points, spin-polarised): 14 min on 16 vCPUs (AMD EPYC).", "Together these used 38 vCPU-hours."]}}